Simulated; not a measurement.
{"formula": "TlIn2PaBr8", "space_group": "P2/m", "property": "spin–orbit splittings at the band edges", "method": {"name": "r²SCAN with spin–orbit coupling", "program": "dft", "known_error": "In our tests on 11 semiconductors with no atom heavier than tellurium, r²SCAN's split-off energies were typically 5% under the measured ones (in Carrier and Wei, arXiv:cond-mat/0403409), while its gaps are usually too narrow, and its spin splittings have had only one test against measurement (Sakano et al., arXiv:1205.3005)."}, "notes": ["The bands, and so the gap, were made self-consistent with spin–orbit coupling, with no atom moved.", "The crystal has an inversion, which with time reversal keeps every level twofold, so no band's spins are split.", "Coordinates of k are in the reciprocal axes of the conventional cell.", "The remaining notes are on the crystal's structure and ground state.", "Few compounds of Pa have been made, so a missing competing phase is likelier than usual.", "Where empty 5f levels set the gap, that in r²SCAN+rVV10 can be far narrower than a hybrid functional's, and we haven't tested it against measurement.", "With spin–orbit coupling a gap in r²SCAN+rVV10 is usually too narrow, so it needn't be nearer the real one than the gap without."], "caution": "The crystal's structure or ground state is in some doubt; see the notes after the results.", "values": {"r²SCAN_gap_without_the_coupling_eV": 0.6, "r²SCAN_gap_with_the_coupling_eV": 0.46, "valence_top_at": "zone-boundary point k = (0.5, 0, 0)", "conduction_bottom_at": "zone-boundary point k = (0, 0, 0.5)", "valence_spin_splitting_meV": 0, "valence_spin_splitting_coefficient_α_eV_Å": 0, "conduction_spin_splitting_meV": 0, "conduction_spin_splitting_coefficient_α_eV_Å": 0}, "structure": {"cell": {"a": 6.495, "b": 9.196, "c": 7.852, "beta": 87.92}, "sites": [["Tl", "1a", 0, 0, 0], ["In", "2l", 0.5, 0.2357, 0.5], ["Pa", "1b", 0, 0.5, 0], ["Br", "2m", 0.2857, 0, 0.328], ["Br", "2n", 0.1947, 0.5, 0.2969], ["Br", "4o", 0.2599, 0.2892, 0.8758]], "relaxed_in": "r²SCAN+rVV10", "starting_structure": "a calculated one from the Alexandria database"}, "ground_state": {"method": "r²SCAN+rVV10", "program": "dft", "energy_above_hull_meV_per_atom": 90, "magnetic_order": "none"}, "notes_on_the_results": {"notes": ["Without the coupling, neither edge is a threefold level that lies clear of the other bands, so no split-off energy is given.", "The remaining notes are on the crystal's structure and ground state.", "Started from a learned potential's guess instead, DFT relaxes the crystal into another form, with space group P2/m and 36.97 Å³ per atom, which is 11 meV per atom lower, and which the energy above the hull doesn't count."]}, "run_times": {"this_property": ["r²SCAN single point, 2 runs (12 atoms): 20 s (24 k-points) and 37 s (80 k-points) on 4 vCPUs (Intel Xeon).", "r²SCAN single point with band energies, 2 runs (12 atoms, 54 k-points): 6 s (bands at 25 k-points) and 15 s (bands at 102 k-points) on 16 vCPUs (Intel Xeon).", "r²SCAN+SOC single point with band energies (12 atoms, 36 k-points, with a search for the band edges over many further k-points): 20 s on 16 vCPUs (Intel Xeon).", "Together these used 15 vCPU-minutes."]}}